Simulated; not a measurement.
{"formula": "Y2AgAuO4", "space_group": "P-6m2", "property": "Seebeck coefficient against doping and temperature", "of": {"carriers": "holes"}, "method": {"name": "Boltzmann equation at a constant relaxation time, on HSE06's bands with spin–orbit coupling, as our own script fitted them to its levels and r²SCAN's", "program": "The DFT code and BoltzTraP2 26.3.1", "known_error": "In our only tests with gaps over 1 eV in r²SCAN, on three oxides and TiCoSb, whose gaps reach 2.2 eV, it fell short of all 14 measured coefficients, typically by a third. Our checks add no k-points between the lines that a note describes, so a value can occasionally be off by several times what they show, above all where many bands cross near an edge, as in a supercell."}, "notes": ["Each mass is that of one parabolic band with as many holes and the same conductivity or Seebeck coefficient.", "While one sign of carrier conducts, the coefficient depends on how the relaxation time changes with energy, and not on its length. The second set of values has scattering in proportion to the density of states, which in doped crystals missed measurements by more, nearly always falling short, and sometimes had the wrong sign.", "The highest power factor is sought among the dopings of 10¹⁷ to 10²¹ per cm³ that give the coefficient the carriers' own sign, and leave the Fermi level within 0.5 eV of the gap.", "Doping only moves the Fermi level in the static crystal's bands, which is crude at 10²¹ per cm³. Phonon drag and polarons are left out, and whether the crystal can be so doped or so heated isn't calculated.", "The remaining notes are on the crystal's structure and ground state.", "r²SCAN puts Cu's and Ag's filled d levels too high, so such a compound's gap is typically 0.8 to 1.5 eV too narrow, and can close.", "With spin–orbit coupling a gap in r²SCAN is usually too narrow, so it needn't be nearer the real one than the gap without."], "caution": "Some of these results are doubtful; see the notes after them.", "values": {"net_doping_per_cm3": [1e+18, 1e+19, 1e+20, 1e+21], "seebeck_coefficient_microvolt_per_K": {"300 K": [753, 555, 355, 144], "600 K": [776, 577, 378, 170], "900 K": [788, 590, 391, 184]}, "seebeck_coefficient_with_scattering_by_density_of_states_microvolt_per_K": {"300 K": [794, 595, 396, 186], "600 K": [817, 618, 419, 210], "900 K": [829, 630, 431, 223]}, "seebeck_coefficient_by_axis_microvolt_per_K": {"a": {"300 K": [753, 555, 355, 144], "600 K": [776, 577, 378, 170], "900 K": [788, 590, 391, 184]}, "c": {"300 K": [null, null, null, null], "600 K": [null, null, null, null], "900 K": [null, null, null, null]}}, "conductivity_over_relaxation_time_1e18_per_ohm_m_s": {"300 K": [0.019, 0.19, 2.0, 20], "600 K": [0.02, 0.2, 2.0, 20], "900 K": [0.02, 0.2, 2.0, 20]}, "conductivity_over_relaxation_time_by_axis_1e18_per_ohm_m_s": {"a": {"300 K": [0.029, 0.29, 2.9, 30], "600 K": [0.03, 0.3, 3.0, 30], "900 K": [0.03, 0.3, 3.0, 29]}, "c": {"300 K": [null, null, null, null], "600 K": [null, null, null, null], "900 K": [null, null, null, null]}}, "fermi_level_below_the_valence_band_top_eV": {"300 K": [-0.17, -0.11, -0.05, 0.03], "600 K": [-0.37, -0.25, -0.13, 0.01], "900 K": [-0.58, -0.4, -0.22, -0.02]}, "conductivity_mass_in_electron_masses": {"300 K": [1.4, 1.4, 1.4, 1.4], "600 K": [1.4, 1.4, 1.4, 1.4], "900 K": [1.4, 1.4, 1.4, 1.4]}, "seebeck_mass_in_electron_masses": {"300 K": [7.5, 7.5, 7.3, 5.7], "600 K": [4.5, 4.4, 4.4, 3.7], "900 K": [3.3, 3.3, 3.2, 2.8]}, "highest_power_factor_over_relaxation_time_1e10_W_per_m_K2_s": {"300 K": 45, "600 K": 59, "900 K": 67}, "doping_at_that_power_factor_per_cm3": {"300 K": 7e+20, "600 K": 8e+20, "900 K": 9e+20}, "seebeck_coefficient_at_that_power_factor_microvolt_per_K": {"300 K": 185, "600 K": 188, "900 K": 192}, "gap_of_these_bands_eV": 3.25}, "structure": {"cell": {"a": 3.529, "c": 12.233}, "sites": [["Ag", "1a", 0, 0, 0], ["Y", "2h", "1/3", "2/3", 0.2528], ["Au", "1f", "2/3", "1/3", 0.5], ["O", "2g", 0, 0, 0.1682], ["O", "2i", "2/3", "1/3", 0.3348]], "relaxed_in": "r²SCAN", "starting_structure": "a calculated one from the Open Quantum Materials Database"}, "ground_state": {"method": "r²SCAN", "program": "dft", "energy_above_hull_meV_per_atom": 51, "magnetic_order": "none"}, "notes_on_the_results": {"notes": ["The bands are r²SCAN's, corrected by a fit to HSE06's own levels at 41 k-points. Near the edges the fit misses a point that is left out of it by about 5 meV, on average.", "The bands have a gap of 3.25 eV, against a gap of 2.45 eV in r²SCAN with spin–orbit coupling.", "The sums count the calculated bands' states within 1.2 eV of the band edges, with BoltzTraP2's limit on the Fermi function's argument (fd._FD_XMAX) set to 60. For the second set, our script finds the mean squared velocity at each energy in bins of 0.005 meV, on up to eight randomly shifted k-meshes.", "BoltzTraP2 interpolated the bands from 350 k-points that symmetry leaves distinct, and misses further points near the edges by about 1 meV. The crystal's lattice planes lie up to 12.2 Å apart, so each k-point near a band edge was put on a line of 12 across the zone, at right angles to those planes. As a check, the sums were repeated with lines of half as many, and with a Fourier series that is smoother from one line to the next, each time with other random shifts. That changes the given tables of Seebeck coefficients and conductivities by 5% or less, with a coefficient's size taken as at least 86 μV/K and at most 500. Any that it changes by over 5%, or doesn't give, is null, as is an axis's coefficient wherever its conductivity is. So is any mass or power factor that rests on one, or itself changes by over 10%, or whose best doping isn't settled. The values along an axis are null wherever it conducts under 2% as well as the best, since the fit's errors of a few meV can exceed the bands' own dispersion along it.", "The values without an axis are for grains of all orientations side by side. It can conduct under 5% as well along c as it does at best, so the coefficient there is of little use."]}, "run_times": {"this_property": ["r²SCAN+SOC single point with band energies, 3 runs (8 atoms, 98 k-points): from 7 s (bands at 32 k-points) to 38 s (bands at 116 k-points) on 16 vCPUs, summing to 57 s.", "r²SCAN+SOC single point with band energies, 3 runs (8 atoms, 98 k-points): from 12 s (bands at 2 k-points) to 59 s (bands at 10 k-points) on 4 vCPUs (Intel Xeon), summing to 1.9 min.", "Gaussian-process model of a hybrid's correction to the bands, 3 runs: 1 to 2 s each on 4 vCPUs (Intel Xeon), summing to 5 s.", "HSE06+SOC single point with band energies, 2 runs (8 atoms, 50 k-points, light settings): 51 s (bands at 13 k-points) and 66 s (bands at 18 k-points) on 16 vCPUs (AMD EPYC).", "r²SCAN+SOC single point with band energies (8 atoms, 98 k-points, bands at 121 k-points): 72 s on 16 vCPUs (Intel Xeon).", "BoltzTraP2, band interpolation and Boltzmann transport, 3 runs (8 atoms, 10 bands): from 19 s to 21 s (both of those: 350 irreducible k-points) on 4 vCPUs (AMD EPYC), summing to 60 s.", "Together these used 78 vCPU-minutes."]}}